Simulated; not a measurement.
{"series": "on hydroxylated wurtzite ZnO(10-10), with 3.0 terminal OH, 3.0 bridging OH and 3.0 H₂O per nm²: a precursor of Si binds at O–H and loses NMe₂ as HNMe₂", "what_changes": "the rest of the precursor", "about": "These values are gathered from the members' own records, and the series may have further members that aren't given here. A pair of members is compared in the methods that have both. The methods disagree on it if two put it in opposite orders, each by more than any stated margin, and it's otherwise too close to tell if one is within that margin. Signs are counted likewise. A percentage is null where the mean size is within the margin. Agreement between methods doesn't show that they're right.", "quantities": [{"quantity": "the barrier from the lowest earlier minimum on the surface to the saddle, in eV"}, {"quantity": "the largest rise on the whole way from the reactants to the products, any desorption included, in eV", "methods_and_checks": ["Plane-wave PAW DFT on slabs in the DFT code, with no zero-point terms. A learned potential proposed the structures, r²SCAN+rVV10 converged them, and any other method is a single point on those. This sort of step missed our check against measurements. Against 4 measured apparent activation energies, of silanes with silica's OH and of water with Al–CH₃, with zero-point terms added, r²SCAN+rVV10 was off by 0.27 eV on average (31% of their mean size), and too low in 2. On the same structures the error was 0.26 eV (30%) in HSE06-D3(BJ), 0.28 eV (33%) in rev-vdW-DF2, 0.48 eV (56%) in RPBE. Of 5 differences over 0.3 eV between those cases, r²SCAN+rVV10 had the right sign in 3, and was off by 0.45 eV (55%) on average. One reference was measured in supercritical CO₂, and one is our slope through two measured rates. No barrier of a metal precursor, or on a nitride, was checked. As a rough test of energies, one molecule's ligand exchanges in r²SCAN+rVV10 released this share of a whole cycle's measured heat, which includes the film's condensation: 72% for Al₂O₃. RPBE has no dispersion term, so can put a state that dispersion binds, as it does a large adsorbed molecule, far too high. The methods' agreement is therefore also counted without it."], "members": [{"member": "SiH(NMe₂)₃", "note": "Its own record lists a doubt. Its largest rise ends at a product far above its lowest.", "r²SCAN+rVV10": 0.48, "HSE06-D3(BJ)": 0.59, "rev-vdW-DF2": 0.61, "RPBE": 1.91}, {"member": "SiMe₃(NMe₂)", "r²SCAN+rVV10": 0.58, "HSE06-D3(BJ)": 0.7, "rev-vdW-DF2": 0.62, "RPBE": 1.27, "ωB97M-V": 0.52}], "agreement": {"margin": 0.03, "all methods but RPBE": {"on_each_member's_sign": {"agree": 2, "disagree": 0}, "on_each_pair's_order": {"agree": 0, "disagree": 0, "too_close_to_tell": 1}}, "all methods": {"on_each_member's_sign": {"agree": 2, "disagree": 0}, "on_each_pair's_order": {"agree": 0, "disagree": 1}}, "HSE06-D3(BJ) against r²SCAN+rVV10": {"on_each_member's_sign": {"agree": 2, "disagree": 0}, "on_each_pair's_order": {"agree": 1, "disagree": 0}, "mean_difference": 0.115, "mean_absolute_difference_as_percent_of_the_mean_size": 21.7, "mean_absolute_difference_in_changes_between_members_as_percent_of_their_mean_size": 10.0}, "rev-vdW-DF2 against r²SCAN+rVV10": {"on_each_member's_sign": {"agree": 2, "disagree": 0}, "on_each_pair's_order": {"agree": 0, "disagree": 0, "too_close_to_tell": 1}, "mean_difference": 0.085, "mean_absolute_difference_as_percent_of_the_mean_size": 16.0, "mean_absolute_difference_in_changes_between_members_as_percent_of_their_mean_size": 90.0}, "RPBE against r²SCAN+rVV10": {"on_each_member's_sign": {"agree": 2, "disagree": 0}, "on_each_pair's_order": {"agree": 0, "disagree": 1}, "mean_difference": 1.06, "mean_absolute_difference_as_percent_of_the_mean_size": 200.0, "mean_absolute_difference_in_changes_between_members_as_percent_of_their_mean_size": 740.0}}}, {"quantity": "the saddle's energy from the gas, in eV"}, {"quantity": "the adsorption energy, in eV", "methods_and_checks": ["Plane-wave PAW DFT on slabs in the DFT code, with no zero-point terms. A learned potential proposed the structures, r²SCAN+rVV10 converged them, and any other method is a single point on those. This sort of step missed our check against measurements. Against 4 measured apparent activation energies, of silanes with silica's OH and of water with Al–CH₃, with zero-point terms added, r²SCAN+rVV10 was off by 0.27 eV on average (31% of their mean size), and too low in 2. On the same structures the error was 0.26 eV (30%) in HSE06-D3(BJ), 0.28 eV (33%) in rev-vdW-DF2, 0.48 eV (56%) in RPBE. Of 5 differences over 0.3 eV between those cases, r²SCAN+rVV10 had the right sign in 3, and was off by 0.45 eV (55%) on average. One reference was measured in supercritical CO₂, and one is our slope through two measured rates. No barrier of a metal precursor, or on a nitride, was checked. As a rough test of energies, one molecule's ligand exchanges in r²SCAN+rVV10 released this share of a whole cycle's measured heat, which includes the film's condensation: 72% for Al₂O₃. RPBE has no dispersion term, so can put a state that dispersion binds, as it does a large adsorbed molecule, far too high. The methods' agreement is therefore also counted without it."], "members": [{"member": "SiH(NMe₂)₃", "note": "Its own record lists a doubt. Its largest rise ends at a product far above its lowest.", "r²SCAN+rVV10": -0.86, "HSE06-D3(BJ)": -0.81, "rev-vdW-DF2": -0.69, "RPBE": 0.47}, {"member": "SiMe₃(NMe₂)", "r²SCAN+rVV10": -0.77, "HSE06-D3(BJ)": -0.76, "rev-vdW-DF2": -0.67, "RPBE": 0.26, "ωB97M-V": -0.72}], "agreement": {"margin": 0.03, "all methods but RPBE": {"on_each_member's_sign": {"agree": 2, "disagree": 0}, "on_each_pair's_order": {"agree": 0, "disagree": 0, "too_close_to_tell": 1}}, "all methods": {"on_each_member's_sign": {"agree": 0, "disagree": 2}, "on_each_pair's_order": {"agree": 0, "disagree": 1}}, "HSE06-D3(BJ) against r²SCAN+rVV10": {"on_each_member's_sign": {"agree": 2, "disagree": 0}, "on_each_pair's_order": {"agree": 1, "disagree": 0}, "mean_difference": 0.03, "mean_absolute_difference_as_percent_of_the_mean_size": 3.7, "mean_absolute_difference_in_changes_between_members_as_percent_of_their_mean_size": 44.4}, "rev-vdW-DF2 against r²SCAN+rVV10": {"on_each_member's_sign": {"agree": 2, "disagree": 0}, "on_each_pair's_order": {"agree": 0, "disagree": 0, "too_close_to_tell": 1}, "mean_difference": 0.135, "mean_absolute_difference_as_percent_of_the_mean_size": 16.6, "mean_absolute_difference_in_changes_between_members_as_percent_of_their_mean_size": 77.8}, "RPBE against r²SCAN+rVV10": {"on_each_member's_sign": {"agree": 0, "disagree": 2}, "on_each_pair's_order": {"agree": 0, "disagree": 1}, "mean_difference": 1.18, "mean_absolute_difference_as_percent_of_the_mean_size": 144.8, "mean_absolute_difference_in_changes_between_members_as_percent_of_their_mean_size": 333.3}}}, {"quantity": "the reaction energy, in eV", "methods_and_checks": ["Plane-wave PAW DFT on slabs in the DFT code, with no zero-point terms. A learned potential proposed the structures, r²SCAN+rVV10 converged them, and any other method is a single point on those. This sort of step missed our check against measurements. Against 4 measured apparent activation energies, of silanes with silica's OH and of water with Al–CH₃, with zero-point terms added, r²SCAN+rVV10 was off by 0.27 eV on average (31% of their mean size), and too low in 2. On the same structures the error was 0.26 eV (30%) in HSE06-D3(BJ), 0.28 eV (33%) in rev-vdW-DF2, 0.48 eV (56%) in RPBE. Of 5 differences over 0.3 eV between those cases, r²SCAN+rVV10 had the right sign in 3, and was off by 0.45 eV (55%) on average. One reference was measured in supercritical CO₂, and one is our slope through two measured rates. No barrier of a metal precursor, or on a nitride, was checked. As a rough test of energies, one molecule's ligand exchanges in r²SCAN+rVV10 released this share of a whole cycle's measured heat, which includes the film's condensation: 72% for Al₂O₃. RPBE has no dispersion term, so can put a state that dispersion binds, as it does a large adsorbed molecule, far too high. The methods' agreement is therefore also counted without it."], "members": [{"member": "SiH(NMe₂)₃", "note": "Its own record lists a doubt. Its largest rise ends at a product far above its lowest.", "r²SCAN+rVV10": -1.16, "HSE06-D3(BJ)": -1.15, "rev-vdW-DF2": -0.96, "RPBE": -0.2}, {"member": "SiMe₃(NMe₂)", "r²SCAN+rVV10": -0.9, "HSE06-D3(BJ)": -0.95, "rev-vdW-DF2": -0.77, "RPBE": -0.4, "ωB97M-V": -0.9}], "agreement": {"margin": 0.03, "all methods but RPBE": {"on_each_member's_sign": {"agree": 2, "disagree": 0}, "on_each_pair's_order": {"agree": 1, "disagree": 0}}, "all methods": {"on_each_member's_sign": {"agree": 2, "disagree": 0}, "on_each_pair's_order": {"agree": 0, "disagree": 1}}, "HSE06-D3(BJ) against r²SCAN+rVV10": {"on_each_member's_sign": {"agree": 2, "disagree": 0}, "on_each_pair's_order": {"agree": 1, "disagree": 0}, "mean_difference": -0.02, "mean_absolute_difference_as_percent_of_the_mean_size": 2.9, "mean_absolute_difference_in_changes_between_members_as_percent_of_their_mean_size": 23.1}, "rev-vdW-DF2 against r²SCAN+rVV10": {"on_each_member's_sign": {"agree": 2, "disagree": 0}, "on_each_pair's_order": {"agree": 1, "disagree": 0}, "mean_difference": 0.165, "mean_absolute_difference_as_percent_of_the_mean_size": 16.0, "mean_absolute_difference_in_changes_between_members_as_percent_of_their_mean_size": 26.9}, "RPBE against r²SCAN+rVV10": {"on_each_member's_sign": {"agree": 2, "disagree": 0}, "on_each_pair's_order": {"agree": 0, "disagree": 1}, "mean_difference": 0.73, "mean_absolute_difference_as_percent_of_the_mean_size": 70.9, "mean_absolute_difference_in_changes_between_members_as_percent_of_their_mean_size": 176.9}}}]}